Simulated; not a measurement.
{"formula": "Sr3SiO", "space_group": "Imma", "property": "quasiparticle band gap", "method": {"name": "G₀W₀ from r²SCAN, without phonons or spin–orbit coupling, but for the values that name the coupling", "program": "dft", "known_error": "In our tests on 25 oxides such as SnO₂, CaO and LaAlO₃, G₀W₀ from r²SCAN missed 12 measured band gaps by 0.4 eV on average, either way, and lay 0.3 above 13 edges of absorption."}, "notes": ["For the gap with spin–orbit coupling, each band edge is moved as the coupling moves it in r²SCAN.", "The DFT code gives the quasiparticle levels, and our own scripts extrapolate them in plane waves and k-points and interpolate them onto a denser mesh of k-points.", "The remaining notes are on the crystal's structure and ground state.", "A measured crystal that otherwise matches it is reported with a distortion to a lower symmetry, which the calculated one lacks."], "caution": "Some of these results are doubtful; see the notes after them.", "values": {"band_gap_eV": 0.78, "gap_type": "direct", "valence_top_at": "Γ", "conduction_bottom_at": "Γ", "least_direct_gap_eV": 0.78, "numerical_error_eV": 0.07, "quasiparticle_weight_at_valence_top": 0.7, "quasiparticle_weight_at_conduction_bottom": 0.72, "gap_between_the_same_states_in_r²SCAN_eV": 0.37, "gap_between_the_same_states_with_bare_exchange_eV": 4.6, "band_gap_with_spin_orbit_eV": 0.78, "least_direct_gap_with_spin_orbit_eV": 0.78}, "measured": ["Measured on Sr3SiO (Pnma): band gap 0.84 eV (powder, diffuse reflectance).", "Measured on Sr3SiO (Pnma): optical gap 0.84 eV (from a Tauc plot for a direct gap, at room temperature, by diffuse reflectance, on a pressed powder)."], "structure": {"cell": {"a": 7.077, "b": 10.032, "c": 7.121}, "sites": [["Sr", "4e", 0, 0.25, 0.0594], ["Sr", "8g", 0.25, 0.5308, 0.25], ["Si", "4e", 0, 0.25, 0.504], ["O", "4a", 0, 0, 0]], "relaxed_in": "r²SCAN+rVV10", "starting_structure": "a guess, made by putting other elements into another crystal's structure, and relaxing or resizing it with learned potentials"}, "ground_state": {"method": "r²SCAN+rVV10", "program": "dft", "energy_above_hull_meV_per_atom": 0, "band_gap_eV": 0.35, "magnetic_order": "none"}, "notes_on_the_results": {"notes": ["Those differ slightly, which adds to the error of any difference between the runs, and can by itself fail a check.", "G₀W₀ starts from r²SCAN without rVV10, whose gap on this structure is 0.37 eV.", "On 64 k-points, with the screening and the empty bands cut off at 100 eV, G₀W₀'s gap is an unconverged 0.66 eV. Extrapolating the mesh, from 27 and 64 points, changes that by +0.06 eV. Extrapolating the basis, by runs with harder PAW files and cutoffs of up to 260 eV on a coarser mesh, and by a remainder that is fitted to higher cutoffs in small cells, changes it by +0.06 eV. The numerical error is about ±0.07 eV, mostly from the k-mesh.", "Spin–orbit coupling changes r²SCAN's gap by under 0.02 eV."]}, "run_times": {"this_property": ["G₀W₀@r²SCAN quasiparticle energies with their ground state, 2 runs (10 atoms, 614 bands, 100 eV screening cutoff): 15 s (4 k-points) and 46 s (3×3×3 k-mesh) on 4 vCPUs (Intel Xeon).", "G₀W₀@r²SCAN quasiparticle energies with their ground state (10 atoms, 4×4×4 k-mesh, 614 bands, 100 eV screening cutoff): 53 s on 16 vCPUs (Intel Xeon).", "G₀W₀@r²SCAN quasiparticle energies with their ground state, 2 runs (10 atoms, 4 k-points): 2.2 min (658 bands, 105 eV screening cutoff) and 8.6 min (1,256 bands, 165 eV screening cutoff) on 4 vCPUs (Intel Xeon).", "G₀W₀@r²SCAN quasiparticle energies with their ground state (10 atoms, 4 k-points, 2,446 bands, 260 eV screening cutoff): 5.9 min on 16 vCPUs (AMD EPYC).", "r²SCAN+rVV10 single point with band energies (10 atoms, 108 k-points, bands at 16 k-points): 18 s on 4 vCPUs (Intel Xeon).", "r²SCAN single point, 2 runs (10 atoms): 7 s (48 k-points) and 9 s (144 k-points) on 4 vCPUs (AMD EPYC).", "r²SCAN single point with band energies (10 atoms, 108 k-points, bands at 98 k-points): 9 s on 16 vCPUs (AMD EPYC).", "r²SCAN single point with band energies, 2 runs (10 atoms, 108 k-points, bands at 5 k-points): 9 to 10 s each on 4 vCPUs (AMD EPYC).", "r²SCAN+SOC single point with band energies (10 atoms, 4×4×4 k-mesh, with a search for the band edges over many further k-points): 14 s on 16 vCPUs (Intel Xeon).", "Together these used 2.8 vCPU-hours."]}}